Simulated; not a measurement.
{"formula": "Mg6Pd5Zn", "space_group": "Immm", "property": "Bader charges", "method": {"name": "r²SCAN, with Bader's analysis of the density", "program": "our DFT code", "known_error": "In our tests on over 100 crystals, our DFT code's and VASP's mean charges of an element differed by 0.01 e in the median, and by about 0.3 e at most, in perchlorates, where our DFT code's match a calculation with all the electrons."}, "notes": ["Sites are numbered by element in the order of the structure's list, and are given only where an element's atoms differ by 0.05 e or more.", "A Bader charge is not an oxidation state: in a salt it's usually smaller, and in an alloy it also counts how the atoms share the space.", "Our own script averages the atoms' charges, and gives any maximum of the density on a bond between two like atoms of a non-metal or metalloid to those atoms.", "Electrons between the atoms, as in an electride, count as an atom's unless the density has a maximum there."], "values": {"mean_charges_e": {"Mg": 1.58, "Pd": -1.72, "Zn": -0.9}, "charges_of_unlike_sites_e": {"Pd1": -1.73, "Pd2": -1.66, "Pd3": -1.76}, "mean_basin_volumes_Å3": {"Mg": 5.6, "Pd": 27.0, "Zn": 22.4}}, "structure": {"cell": {"a": 4.519, "b": 6.222, "c": 13.608}, "sites": [["Mg", "4g", 0, 0.2435, 0], ["Mg", "8l", 0, 0.2533, 0.3299], ["Pd", "2b", 0, 0.5, 0.5], ["Pd", "4i", 0, 0, 0.1653], ["Pd", "4j", 0.5, 0, 0.3368], ["Zn", "2c", 0.5, 0.5, 0]], "relaxed_in": "r²SCAN", "starting_structure": "a calculated one from the Alexandria database"}, "ground_state": {"method": "r²SCAN", "program": "our DFT code", "energy_above_hull_meV_per_atom": 17, "magnetic_order": "none"}, "run_times": {"this_property": ["Our DFT code, r²SCAN single point with Bader charges (12 atoms, 480 k-points): 14 s on 16 vCPUs (AMD EPYC)."]}}